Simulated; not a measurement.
{"material": "amorphous Hf₇₅Ti₂₅ oxide", "nominal_atomic_percent": {"Hf": 25.0, "O": 66.67, "Ti": 8.33}, "how_its_cells_were_made": "The learned potential PET-MAD-S 1.6 cooled 6 melts of about 100 atoms (starting temperature 4100 to 4400 K) at 90 to 96 K/ps, with its pressure corrected to DFT's, to 45% of their starting temperature, and then to 300 K in a few ps. VASP, in r²SCAN+rVV10 without spin, then relaxed each glass's atoms and volume at 0 K. Springs kept the hot anions from pairing. So fast a quench leaves more disorder than a real glass has, and the composition may really crystallise or unmix.", "cell": "Number 3 of 6. One cell's values scatter about the glass's.", "atoms_in_the_cell": {"Hf": 25, "O": 66, "Ti": 8}, "structure": {"method": "A learned potential's quench, last relaxed in r²SCAN+rVV10 by our DFT code.", "cubic_cell_side_angstrom": 10.637, "positions_angstrom": {"Hf": [[5.23, 4.19, 2.82], [2.95, 2.79, 0.46], [3.31, 4.09, 7.81], [6.87, 8.93, 7.94], [4.85, 6.84, 5.17], [0.82, 8.72, 9.72], [1.14, 1.42, 8.25], [5.3, 1.19, 8.35], [3.47, 9.38, 3.88], [3.86, 1.53, 5.25], [9.61, 6.19, 9.38], [0.61, 0.62, 4.74], [9.93, 5.62, 3.97], [9.8, 3.41, 6.65], [8.11, 4.0, 0.71], [7.65, 8.89, 4.44], [7.94, 6.14, 6.43], [0.03, 8.75, 2.78], [0.66, 4.95, 1.36], [0.67, 0.85, 1.3], [5.86, 6.17, 10.2], [8.79, 0.82, 9.5], [3.09, 9.58, 7.28], [10.14, 8.93, 6.83], [4.77, 0.54, 1.51]], "O": [[7.76, 5.54, 9.94], [2.64, 10.54, 5.4], [8.52, 7.6, 7.75], [0.96, 6.68, 10.6], [1.54, 8.31, 6.39], [0.46, 6.87, 2.76], [3.57, 7.39, 3.53], [6.08, 5.29, 6.17], [10.04, 4.53, 10.48], [3.37, 5.99, 6.44], [3.42, 1.07, 7.34], [1.19, 3.08, 6.79], [7.29, 0.67, 7.96], [9.27, 7.88, 10.58], [7.41, 9.68, 9.76], [0.21, 1.21, 10.05], [4.17, 6.83, 0.65], [10.12, 0.81, 2.96], [1.94, 10.21, 8.89], [9.51, 1.71, 5.41], [4.11, 8.61, 5.74], [9.04, 0.11, 0.83], [0.75, 4.31, 3.42], [4.24, 5.22, 9.27], [0.7, 9.39, 0.96], [7.82, 2.57, 2.25], [6.2, 4.64, 1.06], [8.94, 7.21, 4.98], [5.75, 1.32, 6.09], [8.78, 4.63, 5.23], [2.51, 2.76, 9.14], [1.82, 5.36, 8.45], [1.07, 2.88, 1.29], [5.7, 6.1, 3.38], [9.21, 5.02, 2.21], [5.84, 8.64, 3.67], [5.81, 3.16, 4.35], [5.22, 3.19, 7.94], [3.4, 4.62, 3.63], [4.44, 2.63, 1.82], [2.65, 0.87, 1.07], [1.6, 9.99, 3.25], [5.0, 9.79, 8.0], [2.03, 2.19, 4.35], [6.03, 7.31, 8.64], [9.97, 9.75, 8.68], [8.62, 8.8, 2.61], [3.76, 3.46, 5.92], [2.58, 4.8, 0.69], [4.43, 0.55, 3.58], [2.71, 7.84, 8.94], [4.76, 1.31, 10.23], [9.23, 5.07, 7.7], [0.55, 0.14, 6.71], [10.21, 9.41, 4.72], [7.66, 2.88, 6.63], [7.92, 2.44, 10.17], [6.6, 7.76, 5.95], [7.57, 0.32, 4.22], [9.78, 2.02, 8.07], [6.57, 7.67, 0.97], [0.81, 5.5, 5.63], [8.19, 9.76, 6.33], [6.68, 10.61, 1.65], [0.23, 7.36, 8.14], [4.12, 9.27, 1.83]], "Ti": [[2.78, 6.3, 9.99], [2.09, 4.05, 4.67], [1.65, 6.53, 6.95], [8.15, 0.88, 2.43], [7.77, 1.06, 5.99], [5.98, 3.44, 6.17], [7.97, 8.91, 0.7], [5.0, 7.62, 2.18]]}}, "density": {"method": "The volume that VASP's r²SCAN+rVV10 gave after the learned potential's quench.", "known_error": "It was 4% from the measured density (root mean square) in 45 oxide glasses and dense films.", "g_per_cm3": 8.14}, "thermal_conductivity": {"method": "Calculated by the harmonic theory of Allen and Feldman, in r²SCAN+rVV10 without spin, by our plane-wave PAW DFT code. That relaxed the cell's atoms again at its volume, to 0.003 eV/Å, and found its force constants by perturbation theory, at 500 eV and Γ. They were interpolated to 4×4×4 wavevectors, with the long-ranged forces of the Born charges. A mode's diffusivity sums its couplings to the others by the heat flux, and we gave that sum's delta function a Gaussian's standard deviation of 1.2 meV, which is four spacings of the lower half of the modes. The modes have Bose–Einstein statistics, and the structure is frozen at every temperature. Anharmonicity, the long free paths of sound waves, any electrons' heat and a film's interfaces are left out.", "known_error": "It usually reads low, and it failed its check on films. For about 55 bulk oxide glasses at room temperature, it gave a median 0.8 of the measured value, and 0.65 to 1.1 for eight in ten. About a quarter of those were measured as diffusivities, which we multiplied by our own heat capacities. For 19 oxide and nitride films the median was 0.8 too, but that range was 0.5 to 1.6, and it predicted the changes between one laboratory's films no better than assuming none. In–Zn and In–Ga–Zn oxides read 0.45 to 0.75, and no oxide of Hf or Zr could be checked. Other temperatures are nearly unchecked, and the cold values can be much lower still, as Si₃N₄'s was at 100 K.", "at_300_k_w_per_m_k": 0.84, "along_x_y_and_z_at_300_k_w_per_m_k": [0.771, 0.841, 0.907], "by_temperature_w_per_m_k": {"100 K": 0.401, "150 K": 0.56, "200 K": 0.683, "250 K": 0.774, "300 K": 0.84, "400 K": 0.923, "500 K": 0.969, "600 K": 0.997}}, "dielectric_response": {"method": "Perturbation theory in r²SCAN+rVV10 by our DFT code, on a shifted 2×2×2 mesh, with the ions' part from the harmonic modes at Γ. One soft mode can dominate that part in a cell.", "known_error": "These weren't themselves checked against measurements. In 356 oxide cells both constants were a median 2% above those of a method in VASP, whose static constant erred by about 25% against measured oxides. That one was 1.6 to 1.8 times too high for five of nine films with much La or Zr, and only 0.4 to 0.6 of the four highest measured constants, those of Nb₂O₅, SrTa₂O₆, LaLuO₃ and a bismuth borate.", "electronic_dielectric_constant": 4.62, "static_dielectric_constant": 20.6, "mean_born_charges_e": {"Hf": 5.11, "O": -2.54, "Ti": 5.01}}, "run_times": ["r²SCAN+rVV10 relaxation, perturbation theory with a field and Allen–Feldman sums in our DFT code (99 atoms): 801 s on 16 vCPUs (AMD EPYC)."]}